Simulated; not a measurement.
{"formula": "FePS", "space_group": "P2/m", "property": "band gap", "method": {"name": "HSE06, without phonons or spin–orbit coupling", "program": "dft", "known_error": "In our tests HSE06 and r²SCAN disagreed on which magnets are half-metals, as on Co₂MnSi and Co₂FeSi, and we have no test of one spin's gap against measurement."}, "notes": ["HSE06 exaggerates a metal's splitting of the spins, and can make a half-metal of one that really has no such gap, or no moments.", "The calculation keeps the crystal's symmetry, so it could miss a gap that needs orbitals or charges to order, or atoms to pair.", "The remaining notes are on the crystal's structure and ground state.", "r²SCAN can give a metal moments that are too large, or that the real one lacks, and can choose the wrong order."], "caution": "The crystal's structure or ground state is in some doubt; see the notes after the results.", "structure": {"cell": {"a": 4.682, "b": 3.104, "c": 5.534, "beta": 91.26}, "sites": [["Fe", "1a", 0, 0, 0], ["Fe", "1h", 0.5, 0.5, 0.5], ["P", "2m", 0.1813, 0, 0.6271], ["S", "2n", 0.3064, 0.5, 0.1328]], "relaxed_in": "r²SCAN", "starting_structure": "a calculated one from the Open Quantum Materials Database"}, "values": {"band_gap_eV": 0.0, "gap_of_one_spin_eV": 0.94, "sizes_of_the_largest_moments_within_atomic_spheres_μB": {"Fe": 0.94}}, "measured": ["Measured on FePS (arsenopyrite type, P21/c): band gap 0.25 eV (ceramic, thermal gap, from resistivity above 500 K, resistivity vs temperature).", "Measured on FePS (arsenopyrite type, P21/c): band gap 0.25 eV (ceramic, thermal gap, from data above 500 K, resistivity versus temperature)."], "ground_state": {"method": "r²SCAN", "program": "dft", "energy_above_hull_meV_per_atom": 86, "band_gap_eV": 0.0, "magnetic_order": "ferrimagnetic", "kind_of_order_is_decided_in_this_method": false}, "notes_on_the_results": {"notes": ["The bands touch, cross or nearly do, so any gap is under 0.05 eV.", "The band edges aren't followed once the gap has closed, so how far the bands overlap or have crossed is unknown.", "It is a half-metal in HSE06: the spin of the positive moments has a gap of 0.94 eV, with the Fermi level about 0.5 eV above the gap's lower edge.", "In r²SCAN it isn't a half-metal.", "The remaining notes are on the crystal's structure and ground state.", "The crystal lies 86 meV per atom above another structure of this formula, one from our own calculations in space group P2_1/c.", "Another structure of this formula, one from the Materials Project in space group P2_1/c, lies 49 meV per atom below the crystal."]}, "run_times": {"this_property": ["HSE06 single point with band energies, 3 runs (6 atoms, 200 k-points, spin-polarised): from 31 s (bands at 1 k-point) to 44 s (bands at 14 k-points) on 16 vCPUs (Intel Xeon), summing to 1.9 min.", "PBEsol+U single point, 6 runs (6 atoms, 45 k-points, spin-polarised): 6 to 8 s each on 4 vCPUs (Intel Xeon), summing to 40 s.", "PBEsol+U search for the lowest filling of the orbitals (6 atoms, 45 k-points, spin-polarised, light settings): 18 s on 4 vCPUs (Intel Xeon).", "Together these used 34 vCPU-minutes."]}}